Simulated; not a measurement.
{"material": "amorphous Si₀.₉Hf₀.₁O₂ on GaP", "family": "amorphous insulators on silicon, germanium and other cubic channels", "design": {"channel": "GaP", "host": "Si", "guest": "Hf", "share": 0.1, "nitrogen": 0}, "what": "one periodic stack of amorphous Si₀.₉Hf₀.₁O₂ and GaP(001), with two interfaces", "formula": "Ga48Hf4O100P40Si40", "method": "A stack is periodic, with two abrupt interfaces on GaP(001), and has no native oxide, interlayer, hydrogen or fixed charge. Both of the channel's faces end in Ga. The insulator has just enough extra anions to take the electrons of the faces' cut bonds. The insulator was melted and quenched between the faces by the learned potential PET-MAD, with every mass set to 25 u, under restraints that keep the channel whole, its back bonds free of anions, the anions apart and the film unpolarised. Then r²SCAN relaxed it for up to about eight steps at one k-point, with the channel's inner planes held, and lined up the two sides by the potentials at their atoms. The insulator's edges are medians over 6 cells of the glass alone, which PET-MAD quenched and r²SCAN relaxed. They are from PBE0 with 1/ε∞ of exact exchange, in one snapshot of PET-MAD's zero-point and 300 K vibrations. The channel's edges are HSE06's at r²SCAN's lattice, with the valence edge raised as spin–orbit coupling raises r²SCAN's. The code is our DFT code, but for the channel's lattice and spin–orbit shift and the glass's ε∞, which are VASP's.", "check_against_measurements": {"summary": "This method failed its check, against internal photoemission from one group on 12 channels and photoemission from seven groups on silicon. Between channels, a change in the insulator's conduction edge over the channel's valence edge was 0.68 eV off (root mean square), where 0.5 was allowed and predicting no change gives 0.70. A change of insulator was 0.69 eV off for electrons, against 0.64, and 0.87 for holes, against 0.92. Without silica, both were about twice as far off as predicting no change. Against internal photoemission, the conduction edges of insulators other than silica lay 0.5 eV too low on silicon, on average, and 0.5 eV too high on germanium. Barriers for holes were 0.7 eV too high on average, and Al₂O₃'s and HfO₂'s on silicon 0.9 to 2.3 eV too high. Nine of the alloy channels weren't compared, SiGe among them. The channel's gap, which the barrier for electrons subtracts, is unchecked, as are the density, the permittivity and the bonds.", "properties": {}}, "caveats": ["The potential feels no long-range field, and it sets where the ions near the interface end up, and so the interface's dipole. Melting eight pairs again in r²SCAN moved their mean barriers by up to 0.7 eV, and the standard errors leave that out.", "A stack has a gap if r²SCAN gives it over 0.3 eV at its one k-point. The others are averaged in, and the mean is unsound if they are the majority.", "By our own rule, a cell is partly crystallised if its cations' strongest Bragg peak is over half a perfect crystal's. Glassy ones have 0.15 to 0.4 of it, and some lie between.", "The hybrid's gaps of these glasses can miss those of real films by about 2 eV either way. Silica's is 9.9 eV against a measured 8.9 (Afanas'ev and Stesmans, 2000)."], "this_stack": {"electron_barrier_ev": 3.98, "hole_barrier_ev": 2.915, "r2scan_gap_at_one_k_point_ev": 1.836}, "mean_of_all_stacks": {"electron_barrier_ev": 2.762, "hole_barrier_ev": 4.133, "percent_with_a_gap": 100.0}, "partly_crystallised": false, "strongest_bragg_peak_of_the_cations": 0.208, "mean_atom_of_the_channel_faces": {"bonds_to_insulator_anions": 1.875, "bonds_to_insulator_cations": 0.188, "bonds_along_the_face": 0.0, "share_with_under_four_bonds": 0.125}, "largest_force_left_ev_angstrom": 0.074, "quench_ps": 13.8, "structure_from_learned_potential": {"lattice_angstrom": [[10.9, 0.0, 0.0], [0.0, 10.9, 0.0], [0.0, 0.0, 32.87]], "sites_fractional": [["Ga", 0.996, 0.0011, 0.3935], ["Ga", 0.2819, 0.2711, 0.416], ["Ga", 0.9989, 0.4837, 0.4138], ["Ga", 0.2692, 0.7676, 0.4136], ["Ga", 0.5104, 0.9829, 0.4152], ["Ga", 0.7645, 0.2658, 0.415], ["Ga", 0.5532, 0.543, 0.4188], ["Ga", 0.7713, 0.7718, 0.4088], ["P", 0.1368, 0.3724, 0.3748], ["P", 0.391, 0.129, 0.3773], ["P", 0.1395, 0.872, 0.3682], ["P", 0.3889, 0.6279, 0.377], ["P", 0.6374, 0.3907, 0.3746], ["P", 0.8655, 0.1389, 0.3664], ["P", 0.6293, 0.874, 0.3687], ["P", 0.8888, 0.6263, 0.3731], ["Ga", 0.0053, 0.2555, 0.33], ["Ga", 0.2612, 0.0092, 0.3314], ["Ga", 0.0057, 0.7503, 0.3299], ["Ga", 0.2582, 0.5044, 0.333], ["Ga", 0.5082, 0.2597, 0.3333], ["Ga", 0.7484, 0.0024, 0.3287], ["Ga", 0.5006, 0.7494, 0.3305], ["Ga", 0.758, 0.5069, 0.331], ["P", 0.125, 0.125, 0.2902], ["P", 0.375, 0.375, 0.2902], ["P", 0.125, 0.625, 0.2902], ["P", 0.375, 0.875, 0.2902], ["P", 0.625, 0.125, 0.2902], ["P", 0.875, 0.375, 0.2902], ["P", 0.625, 0.625, 0.2902], ["P", 0.875, 0.875, 0.2902], ["Ga", 0.0, 0.0, 0.2487], ["Ga", 0.25, 0.25, 0.2487], ["Ga", 0.0, 0.5, 0.2487], ["Ga", 0.25, 0.75, 0.2487], ["Ga", 0.5, 0.0, 0.2487], ["Ga", 0.75, 0.25, 0.2487], ["Ga", 0.5, 0.5, 0.2487], ["Ga", 0.75, 0.75, 0.2487], ["P", 0.125, 0.375, 0.2073], ["P", 0.375, 0.125, 0.2073], ["P", 0.125, 0.875, 0.2073], ["P", 0.375, 0.625, 0.2073], ["P", 0.625, 0.375, 0.2073], ["P", 0.875, 0.125, 0.2073], ["P", 0.625, 0.875, 0.2073], ["P", 0.875, 0.625, 0.2073], ["Ga", 0.0, 0.25, 0.1658], ["Ga", 0.25, 0.0, 0.1658], ["Ga", 0.0, 0.75, 0.1658], ["Ga", 0.25, 0.5, 0.1658], ["Ga", 0.5, 0.25, 0.1658], ["Ga", 0.75, 0.0, 0.1658], ["Ga", 0.5, 0.75, 0.1658], ["Ga", 0.75, 0.5, 0.1658], ["P", 0.125, 0.125, 0.1244], ["P", 0.375, 0.375, 0.1244], ["P", 0.125, 0.625, 0.1244], ["P", 0.375, 0.875, 0.1244], ["P", 0.625, 0.125, 0.1244], ["P", 0.875, 0.375, 0.1244], ["P", 0.625, 0.625, 0.1244], ["P", 0.875, 0.875, 0.1244], ["Ga", 0.998, 0.0038, 0.0833], ["Ga", 0.2502, 0.2455, 0.0811], ["Ga", 0.0045, 0.5003, 0.0805], ["Ga", 0.252, 0.7496, 0.0827], ["Ga", 0.5018, 0.9916, 0.0796], ["Ga", 0.7478, 0.2508, 0.0854], ["Ga", 0.4937, 0.4992, 0.0825], ["Ga", 0.7549, 0.7475, 0.0813], ["P", 0.1159, 0.358, 0.0393], ["P", 0.367, 0.1133, 0.0353], ["P", 0.1226, 0.8763, 0.0436], ["P", 0.3668, 0.6194, 0.0402], ["P", 0.6271, 0.3744, 0.0428], ["P", 0.8701, 0.1317, 0.0442], ["P", 0.6265, 0.8586, 0.0357], ["P", 0.8861, 0.6336, 0.0382], ["Ga", 0.9524, 0.2748, 0.9949], ["Ga", 0.2383, 0.9706, 0.9937], ["Ga", 0.9963, 0.7795, 0.9951], ["Ga", 0.234, 0.4851, 0.9995], ["Ga", 0.5365, 0.2132, 0.0093], ["Ga", 0.7641, 0.9956, 0.0036], ["Ga", 0.5331, 0.6809, 0.9981], ["Ga", 0.7628, 0.4978, 0.0007], ["Si", 0.0668, 0.6668, 0.8407], ["O", 0.1696, 0.776, 0.8387], ["O", 0.2648, 0.5964, 0.9097], ["O", 0.3667, 0.4855, 0.5258], ["O", 0.9079, 0.1549, 0.5693], ["Si", 0.9393, 0.9731, 0.4665], ["O", 0.3698, 0.8918, 0.8165], ["O", 0.5333, 0.4113, 0.7806], ["Si", 0.0809, 0.7682, 0.6667], ["O", 0.1211, 0.5568, 0.8126], ["Si", 0.8281, 0.4403, 0.6449], ["O", 0.8033, 0.9588, 0.8337], ["Si", 0.3914, 0.5387, 0.9275], ["O", 0.2409, 0.0895, 0.8028], ["O", 0.9877, 0.0096, 0.6268], ["O", 0.9237, 0.6211, 0.7458], ["O", 0.1782, 0.8775, 0.6774], ["O", 0.0918, 0.4494, 0.7404], ["O", 0.826, 0.0341, 0.4893], ["O", 0.7845, 0.5043, 0.491], ["Si", 0.731, 0.6406, 0.4921], ["Si", 0.4865, 0.2996, 0.8802], ["Hf", 0.5234, 0.3688, 0.6511], ["Si", 0.8645, 0.7185, 0.7783], ["O", 0.7588, 0.9454, 0.6302], ["O", 0.2835, 0.9736, 0.505], ["O", 0.9471, 0.0024, 0.8976], ["O", 0.6104, 0.9783, 0.4583], ["O", 0.7123, 0.3, 0.5592], ["O", 0.5528, 0.5438, 0.662], ["O", 0.4998, 0.1874, 0.9148], ["O", 0.6527, 0.1372, 0.8041], ["O", 0.6989, 0.4884, 0.7341], ["O", 0.0799, 0.9354, 0.7524], ["O", 0.2426, 0.8294, 0.5641], ["Si", 0.684, 0.0801, 0.4842], ["O", 0.085, 0.7421, 0.9501], ["O", 0.3776, 0.246, 0.7654], ["Si", 0.2952, 0.2212, 0.8088], ["O", 0.62, 0.3101, 0.8602], ["Si", 0.4273, 0.3924, 0.4939], ["O", 0.1207, 0.0419, 0.5601], ["O", 0.7629, 0.3453, 0.7968], ["O", 0.888, 0.0192, 0.698], ["O", 0.6224, 0.9981, 0.7357], ["O", 0.9279, 0.3434, 0.5236], ["Si", 0.4159, 0.8286, 0.9328], ["O", 0.65, 0.59, 0.9752], ["O", 0.1121, 0.1044, 0.7011], ["O", 0.4528, 0.6605, 0.575], ["O", 0.2324, 0.583, 0.5789], ["Si", 0.6513, 0.6262, 0.746], ["O", 0.5175, 0.9706, 0.6299], ["O", 0.3813, 0.2555, 0.8476], ["O", 0.4204, 0.4307, 0.6036], ["O", 0.3816, 0.8901, 0.4353], ["O", 0.7085, 0.0501, 0.9026], ["Si", 0.0021, 0.0457, 0.7307], ["O", 0.4826, 0.1714, 0.6663], ["O", 0.6276, 0.0979, 0.5289], ["O", 0.3154, 0.4976, 0.7683], ["O", 0.3456, 0.856, 0.974], ["Si", 0.5856, 0.2224, 0.5526], ["O", 0.1375, 0.0037, 0.9512], ["O", 0.2432, 0.7471, 0.4676], ["O", 0.4982, 0.2893, 0.5196], ["O", 0.8362, 0.7395, 0.5033], ["O", 0.0294, 0.0677, 0.4432], ["Si", 0.5334, 0.7464, 0.546], ["Si", 0.8601, 0.2955, 0.5661], ["Hf", 0.7692, 0.0107, 0.7758], ["O", 0.4537, 0.439, 0.8963], ["O", 0.3657, 0.0471, 0.5758], ["Hf", 0.2513, 0.9279, 0.7715], ["O", 0.6113, 0.8566, 0.5665], ["O", 0.5194, 0.9358, 0.9276], ["O", 0.8897, 0.3588, 0.4383], ["Si", 0.16, 0.7106, 0.577], ["O", 0.5195, 0.4666, 0.4645], ["O", 0.6823, 0.2043, 0.457], ["Si", 0.9527, 0.8001, 0.5278], ["Si", 0.3757, 0.6494, 0.7769], ["O", 0.7078, 0.3544, 0.65], ["O", 0.3317, 0.0128, 0.7217], ["O", 0.6872, 0.7004, 0.7052], ["O", 0.8829, 0.8938, 0.4255], ["O", 0.8971, 0.3843, 0.6037], ["O", 0.0942, 0.6413, 0.6916], ["O", 0.8475, 0.3839, 0.9744], ["O", 0.3726, 0.459, 0.968], ["O", 0.0193, 0.8774, 0.4917], ["Si", 0.3721, 0.5343, 0.573], ["Si", 0.9834, 0.0303, 0.5787], ["O", 0.7242, 0.669, 0.786], ["O", 0.0449, 0.6981, 0.5449], ["Si", 0.1659, 0.4548, 0.7823], ["Si", 0.8859, 0.9442, 0.6561], ["Si", 0.0039, 0.5426, 0.714], ["O", 0.4537, 0.801, 0.5083], ["O", 0.4209, 0.3858, 0.7037], ["Si", 0.6662, 0.3689, 0.7607], ["O", 0.5192, 0.2011, 0.5963], ["O", 0.3798, 0.6582, 0.8264], ["Si", 0.1227, 0.6151, 0.9279], ["Si", 0.3192, 0.7858, 0.8451], ["O", 0.2848, 0.745, 0.7566], ["O", 0.6783, 0.6666, 0.4438], ["O", 0.1891, 0.3257, 0.8037], ["O", 0.464, 0.6805, 0.9392], ["Si", 0.5863, 0.0696, 0.928], ["O", 0.0439, 0.6125, 0.8857], ["O", 0.2909, 0.0724, 0.6443], ["O", 0.3235, 0.3296, 0.4636], ["O", 0.9604, 0.1668, 0.9535], ["Si", 0.6288, 0.8864, 0.6156], ["O", 0.6241, 0.6488, 0.524], ["O", 0.9378, 0.8096, 0.6677], ["O", 0.6158, 0.7533, 0.6338], ["O", 0.9186, 0.1146, 0.7639], ["O", 0.9427, 0.7127, 0.82], ["O", 0.9307, 0.4561, 0.6814], ["O", 0.1018, 0.7363, 0.6199], ["Si", 0.2542, 0.9772, 0.5546], ["Si", 0.661, 0.6411, 0.6605], ["O", 0.111, 0.5079, 0.9612], ["Si", 0.9097, 0.4284, 0.4847], ["O", 0.6319, 0.2584, 0.73], ["Si", 0.7184, 0.2429, 0.8305], ["Si", 0.2254, 0.0193, 0.6842], ["Si", 0.4172, 0.3877, 0.7514], ["O", 0.5044, 0.6396, 0.7538], ["O", 0.3426, 0.8232, 0.8912], ["Si", 0.4304, 0.0895, 0.6218], ["Si", 0.9936, 0.0278, 0.944], ["Hf", 0.5089, 0.1242, 0.7247], ["O", 0.8351, 0.1887, 0.8553], ["O", 0.8466, 0.8518, 0.76], ["O", 0.0217, 0.5136, 0.4679], ["O", 0.9167, 0.9061, 0.5601], ["O", 0.9051, 0.9286, 0.9736], ["O", 0.781, 0.581, 0.6381], ["Si", 0.8275, 0.046, 0.8718], ["O", 0.631, 0.1034, 0.9754], ["Si", 0.3383, 0.8522, 0.4839]]}, "structure_after_r2scan": {"lattice_angstrom": [[10.9, 0.0, 0.0], [0.0, 10.9, 0.0], [0.0, 0.0, 32.87]], "sites_fractional": [["Ga", 0.9932, 0.9993, 0.397], ["Ga", 0.2739, 0.2682, 0.4154], ["Ga", 0.9928, 0.4827, 0.418], ["Ga", 0.2628, 0.7685, 0.4139], ["Ga", 0.5024, 0.9816, 0.4176], ["Ga", 0.7575, 0.2636, 0.4175], ["Ga", 0.5449, 0.5389, 0.4196], ["Ga", 0.7645, 0.7695, 0.4109], ["P", 0.1291, 0.374, 0.3761], ["P", 0.3879, 0.1282, 0.3775], ["P", 0.1339, 0.8726, 0.3686], ["P", 0.3849, 0.6286, 0.3779], ["P", 0.6343, 0.389, 0.3755], ["P", 0.8636, 0.1373, 0.3688], ["P", 0.6245, 0.8749, 0.3705], ["P", 0.885, 0.6249, 0.3753], ["Ga", 0.0022, 0.2537, 0.3308], ["Ga", 0.259, 0.0077, 0.3315], ["Ga", 0.0018, 0.7477, 0.3305], ["Ga", 0.2553, 0.5032, 0.3335], ["Ga", 0.5067, 0.2583, 0.3334], ["Ga", 0.7473, 0.0013, 0.3298], ["Ga", 0.4994, 0.7487, 0.3309], ["Ga", 0.7563, 0.5048, 0.3317], ["P", 0.125, 0.125, 0.2902], ["P", 0.375, 0.375, 0.2902], ["P", 0.125, 0.625, 0.2902], ["P", 0.375, 0.875, 0.2902], ["P", 0.625, 0.125, 0.2902], ["P", 0.875, 0.375, 0.2902], ["P", 0.625, 0.625, 0.2902], ["P", 0.875, 0.875, 0.2902], ["Ga", 0.0, 0.0, 0.2487], ["Ga", 0.25, 0.25, 0.2487], ["Ga", 0.0, 0.5, 0.2487], ["Ga", 0.25, 0.75, 0.2487], ["Ga", 0.5, 0.0, 0.2487], ["Ga", 0.75, 0.25, 0.2487], ["Ga", 0.5, 0.5, 0.2487], ["Ga", 0.75, 0.75, 0.2487], ["P", 0.125, 0.375, 0.2073], ["P", 0.375, 0.125, 0.2073], ["P", 0.125, 0.875, 0.2073], ["P", 0.375, 0.625, 0.2073], ["P", 0.625, 0.375, 0.2073], ["P", 0.875, 0.125, 0.2073], ["P", 0.625, 0.875, 0.2073], ["P", 0.875, 0.625, 0.2073], ["Ga", 0.0, 0.25, 0.1658], ["Ga", 0.25, 0.0, 0.1658], ["Ga", 0.0, 0.75, 0.1658], ["Ga", 0.25, 0.5, 0.1658], ["Ga", 0.5, 0.25, 0.1658], ["Ga", 0.75, 0.0, 0.1658], ["Ga", 0.5, 0.75, 0.1658], ["Ga", 0.75, 0.5, 0.1658], ["P", 0.125, 0.125, 0.1244], ["P", 0.375, 0.375, 0.1244], ["P", 0.125, 0.625, 0.1244], ["P", 0.375, 0.875, 0.1244], ["P", 0.625, 0.125, 0.1244], ["P", 0.875, 0.375, 0.1244], ["P", 0.625, 0.625, 0.1244], ["P", 0.875, 0.875, 0.1244], ["Ga", 0.9952, 0.0058, 0.0836], ["Ga", 0.2497, 0.2452, 0.0816], ["Ga", 0.0026, 0.5013, 0.081], ["Ga", 0.2489, 0.7523, 0.0833], ["Ga", 0.5005, 0.9929, 0.0794], ["Ga", 0.7448, 0.2529, 0.0852], ["Ga", 0.4923, 0.4999, 0.0828], ["Ga", 0.7522, 0.7492, 0.0814], ["P", 0.112, 0.3561, 0.0415], ["P", 0.3623, 0.1127, 0.036], ["P", 0.1181, 0.8766, 0.0445], ["P", 0.3617, 0.6205, 0.0419], ["P", 0.6221, 0.3744, 0.0428], ["P", 0.8663, 0.1323, 0.0447], ["P", 0.6217, 0.8596, 0.0363], ["P", 0.8835, 0.6349, 0.0394], ["Ga", 0.9507, 0.2774, 0.9967], ["Ga", 0.2347, 0.9685, 0.9945], ["Ga", 0.9894, 0.7819, 0.9963], ["Ga", 0.2281, 0.4865, 0.0028], ["Ga", 0.5276, 0.2156, 0.0087], ["Ga", 0.7572, 0.998, 0.0039], ["Ga", 0.523, 0.6848, 0.9994], ["Ga", 0.7573, 0.5006, 0.0023], ["Si", 0.0345, 0.6527, 0.8457], ["O", 0.1353, 0.7632, 0.8467], ["O", 0.2469, 0.5874, 0.9133], ["O", 0.3565, 0.4856, 0.5243], ["O", 0.8777, 0.1594, 0.5731], ["Si", 0.9297, 0.9695, 0.4695], ["O", 0.3306, 0.8851, 0.8199], ["O", 0.5026, 0.4041, 0.7841], ["Si", 0.0577, 0.7582, 0.6691], ["O", 0.0924, 0.5479, 0.8164], ["Si", 0.7942, 0.44, 0.6481], ["O", 0.7876, 0.9579, 0.8369], ["Si", 0.3763, 0.5324, 0.9293], ["O", 0.2147, 0.0841, 0.8056], ["O", 0.9598, 0.0133, 0.6293], ["O", 0.8901, 0.6094, 0.752], ["O", 0.1448, 0.8739, 0.6825], ["O", 0.058, 0.4409, 0.7443], ["O", 0.8165, 0.0352, 0.4914], ["O", 0.7697, 0.5073, 0.4937], ["Si", 0.7109, 0.6412, 0.4936], ["Si", 0.4664, 0.2921, 0.8815], ["Hf", 0.4906, 0.3687, 0.6514], ["Si", 0.83, 0.7062, 0.7842], ["O", 0.7299, 0.94, 0.6334], ["O", 0.2555, 0.9732, 0.5065], ["O", 0.9371, 0.0064, 0.8994], ["O", 0.6006, 0.9746, 0.4612], ["O", 0.6853, 0.3049, 0.5616], ["O", 0.5174, 0.5415, 0.6657], ["O", 0.483, 0.18, 0.9168], ["O", 0.6319, 0.129, 0.8105], ["O", 0.6653, 0.4822, 0.7369], ["O", 0.0474, 0.9309, 0.7582], ["O", 0.2081, 0.8313, 0.5666], ["Si", 0.6739, 0.0788, 0.4861], ["O", 0.0749, 0.7413, 0.9514], ["O", 0.3489, 0.2406, 0.7677], ["Si", 0.2698, 0.2154, 0.8114], ["O", 0.6015, 0.3069, 0.8636], ["Si", 0.4151, 0.3892, 0.4933], ["O", 0.0907, 0.0452, 0.5618], ["O", 0.7356, 0.3416, 0.799], ["O", 0.8626, 0.9959, 0.7008], ["O", 0.5835, 0.9949, 0.7405], ["O", 0.9068, 0.3477, 0.5278], ["Si", 0.4029, 0.8219, 0.9334], ["O", 0.646, 0.5989, 0.979], ["O", 0.0815, 0.0981, 0.7049], ["O", 0.429, 0.6592, 0.5761], ["O", 0.2074, 0.58, 0.5729], ["Si", 0.6182, 0.6193, 0.7494], ["O", 0.4896, 0.9714, 0.6313], ["O", 0.3592, 0.2469, 0.8501], ["O", 0.3905, 0.4315, 0.6036], ["O", 0.3662, 0.8975, 0.4374], ["O", 0.7006, 0.0465, 0.9071], ["Si", 0.9713, 0.0358, 0.7334], ["O", 0.4497, 0.1726, 0.6663], ["O", 0.6163, 0.0968, 0.531], ["O", 0.2841, 0.4906, 0.7707], ["O", 0.3407, 0.8502, 0.9766], ["Si", 0.5643, 0.2196, 0.5534], ["O", 0.1312, 0.0006, 0.9528], ["O", 0.2274, 0.7483, 0.4676], ["O", 0.4765, 0.282, 0.5198], ["O", 0.8104, 0.7434, 0.5067], ["O", 0.0255, 0.0607, 0.4475], ["Si", 0.5098, 0.7447, 0.5469], ["Si", 0.833, 0.3003, 0.5689], ["Hf", 0.7376, 0.0026, 0.7788], ["O", 0.4333, 0.4303, 0.8986], ["O", 0.3334, 0.0466, 0.5775], ["Hf", 0.2214, 0.9246, 0.7729], ["O", 0.5891, 0.8496, 0.5697], ["O", 0.5066, 0.9296, 0.9284], ["O", 0.88, 0.3584, 0.442], ["Si", 0.1355, 0.7064, 0.5794], ["O", 0.5142, 0.4592, 0.4651], ["O", 0.6712, 0.2033, 0.4592], ["Si", 0.9242, 0.8023, 0.5324], ["Si", 0.3417, 0.6427, 0.7795], ["O", 0.6744, 0.3529, 0.6531], ["O", 0.3016, 0.0107, 0.7236], ["O", 0.6545, 0.6957, 0.7094], ["O", 0.8757, 0.8914, 0.4284], ["O", 0.8661, 0.3869, 0.6074], ["O", 0.0589, 0.639, 0.6982], ["O", 0.8433, 0.3851, 0.9774], ["O", 0.3646, 0.4566, 0.9711], ["O", 0.0013, 0.873, 0.4973], ["Si", 0.3485, 0.5332, 0.5711], ["Si", 0.954, 0.0351, 0.5809], ["O", 0.6887, 0.6574, 0.7907], ["O", 0.0063, 0.6995, 0.5539], ["Si", 0.1357, 0.4469, 0.7853], ["Si", 0.8612, 0.9356, 0.6563], ["Si", 0.9694, 0.5366, 0.7186], ["O", 0.4299, 0.8074, 0.511], ["O", 0.3939, 0.3781, 0.7062], ["Si", 0.6355, 0.3628, 0.7635], ["O", 0.493, 0.1973, 0.5963], ["O", 0.3458, 0.6507, 0.8291], ["Si", 0.1059, 0.6092, 0.9312], ["Si", 0.2848, 0.7772, 0.8483], ["O", 0.25, 0.7392, 0.7603], ["O", 0.6657, 0.6654, 0.4449], ["O", 0.1634, 0.3204, 0.8081], ["O", 0.4502, 0.6735, 0.9405], ["Si", 0.5727, 0.064, 0.9292], ["O", 0.0194, 0.5956, 0.8911], ["O", 0.2613, 0.0671, 0.6465], ["O", 0.3109, 0.3305, 0.4627], ["O", 0.9595, 0.1679, 0.9562], ["Si", 0.5995, 0.8833, 0.6182], ["O", 0.599, 0.6481, 0.5238], ["O", 0.9157, 0.7988, 0.6621], ["O", 0.5783, 0.7553, 0.6395], ["O", 0.8829, 0.1075, 0.7649], ["O", 0.9067, 0.6964, 0.8267], ["O", 0.8938, 0.4536, 0.6858], ["O", 0.1086, 0.7122, 0.6266], ["Si", 0.2226, 0.9773, 0.5555], ["Si", 0.625, 0.6399, 0.6642], ["O", 0.0974, 0.5112, 0.9679], ["Si", 0.8946, 0.4303, 0.4879], ["O", 0.6015, 0.2489, 0.7347], ["Si", 0.6992, 0.2397, 0.8335], ["Si", 0.1946, 0.0157, 0.6861], ["Si", 0.3883, 0.3823, 0.7538], ["O", 0.4712, 0.6325, 0.7572], ["O", 0.3214, 0.8143, 0.894], ["Si", 0.4008, 0.0884, 0.6223], ["Si", 0.9881, 0.0288, 0.945], ["Hf", 0.4754, 0.1212, 0.7248], ["O", 0.8177, 0.1908, 0.8589], ["O", 0.813, 0.8405, 0.7665], ["O", 0.0086, 0.5148, 0.4725], ["O", 0.8855, 0.9113, 0.5633], ["O", 0.9001, 0.9311, 0.9758], ["O", 0.7452, 0.5804, 0.6418], ["Si", 0.8149, 0.0469, 0.8739], ["O", 0.6167, 0.0985, 0.9774], ["Si", 0.3172, 0.8563, 0.4847]]}, "definitions": "The barrier for holes is the channel's valence edge less the insulator's, and that for electrons is the insulator's conduction edge less the channel's. By our own rule, the glass's valence edge passes over one filled level for every 20 anions, which in oxides usually puts it 0.2 to 0.7 eV under the highest, and with nitrogen can put it further. Its conduction edge passes over up to as many empty levels that are spread over fewer than ten atoms.", "run_times": ["r²SCAN and HSE06 on the channel's crystal in our DFT code (8 atoms): 15 s on 16 vCPUs (AMD EPYC).", "melt, quench and vibrations of the glass with PET-MAD, 6 runs (114 atoms): 2,569 to 2,647 s each on 4 vCPUs (AMD EPYC).", "r²SCAN relaxation of the glass in our DFT code, 6 runs (114 atoms): 123 to 323 s each on 16 vCPUs (AMD EPYC, Intel Xeon).", "levels of the glass in our DFT code, once with HSE06 and twice with dielectric-dependent PBE0, 6 runs (114 atoms): 223 to 369 s each on 16 vCPUs (AMD EPYC, Intel Xeon).", "melt and quench of the insulator on the channel with PET-MAD, 10 runs (232 atoms): 702 to 1,213 s each on 16 vCPUs (Intel Xeon).", "r²SCAN relaxation of the stack in our DFT code, 10 runs (232 atoms): 145 to 321 s each on 16 vCPUs (AMD EPYC, Intel Xeon)."]}